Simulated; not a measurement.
{"formula": "Hf2ON2", "space_group": "P1", "property": "spin–orbit splittings at the band edges", "method": {"name": "r²SCAN with spin–orbit coupling", "program": "dft", "known_error": "In our tests on 11 semiconductors with no atom heavier than tellurium, r²SCAN's split-off energies were typically 5% under the measured ones (in Carrier and Wei, arXiv:cond-mat/0403409), while its gaps are usually too narrow, and its spin splittings have had only one test against measurement (Sakano et al., arXiv:1205.3005)."}, "notes": ["The bands, and so the gap, were made self-consistent with spin–orbit coupling, with no atom moved.", "Coordinates of k are in the reciprocal axes of the conventional cell.", "The remaining notes are on the crystal's structure and ground state.", "The gap in r²SCAN is typically 20 to 30% too narrow, by our tests."], "values": {"r²SCAN_gap_without_the_coupling_eV": 2.53, "r²SCAN_gap_with_the_coupling_eV": 2.52, "valence_top_at": "near k = (−0.37, 0.33, 0.42)", "conduction_bottom_at": "Γ", "valence_spin_splitting_meV": 33, "valence_spin_splitting_coefficient_α_eV_Å": 0.25, "conduction_spin_splitting_meV": 0, "conduction_spin_splitting_coefficient_α_eV_Å": 0.06}, "structure": {"cell": {"a": 8.68, "b": 8.699, "c": 8.702, "alpha": 109.4, "beta": 109.34, "gamma": 109.38}, "sites": [["Hf", "1a", 0, 0, 0], ["Hf", "1a", 0.0036, 0.5007, 0.494], ["Hf", "1a", 0.0397, 0.7189, 0.2423], ["Hf", "1a", 0.2177, 0.1825, 0.4525], ["Hf", "1a", 0.2495, 0.4742, 0.2205], ["Hf", "1a", 0.2624, 0.9663, 0.7083], ["Hf", "1a", 0.294, 0.761, 0.9692], ["Hf", "1a", 0.476, 0.2223, 0.1853], ["Hf", "1a", 0.5005, 0.9336, 0.4255], ["Hf", "1a", 0.5063, 0.4326, 0.9249], ["Hf", "1a", 0.534, 0.7139, 0.738], ["Hf", "1a", 0.7168, 0.6862, 0.4696], ["Hf", "1a", 0.7432, 0.4668, 0.7085], ["Hf", "1a", 0.7635, 0.9787, 0.2288], ["Hf", "1a", 0.7805, 0.2615, 0.961], ["Hf", "1a", 0.9569, 0.2112, 0.6705], ["O", "1a", 0.0237, 0.2269, 0.9377], ["O", "1a", 0.0252, 0.5035, 0.7599], ["O", "1a", 0.2002, 0.9518, 0.9351], ["O", "1a", 0.2138, 0.2047, 0.7316], ["O", "1a", 0.4893, 0.4854, 0.1729], ["O", "1a", 0.5147, 0.6969, 0.9882], ["O", "1a", 0.741, 0.0038, 0.9723], ["O", "1a", 0.982, 0.7464, 0.477], ["N", "1a", 0.0125, 0.4565, 0.2463], ["N", "1a", 0.2355, 0.6893, 0.1577], ["N", "1a", 0.2657, 0.2399, 0.2521], ["N", "1a", 0.2856, 0.7319, 0.7046], ["N", "1a", 0.296, 0.9809, 0.4868], ["N", "1a", 0.4753, 0.4363, 0.6694], ["N", "1a", 0.4766, 0.7018, 0.481], ["N", "1a", 0.5204, 0.1942, 0.9482], ["N", "1a", 0.5222, 0.0109, 0.2169], ["N", "1a", 0.7103, 0.1982, 0.6795], ["N", "1a", 0.7208, 0.4272, 0.4374], ["N", "1a", 0.7683, 0.9333, 0.4506], ["N", "1a", 0.7819, 0.5153, 0.9843], ["N", "1a", 0.8014, 0.7451, 0.7474], ["N", "1a", 0.9744, 0.921, 0.1943], ["N", "1a", 0.9922, 0.2426, 0.4457]], "relaxed_in": "r²SCAN", "starting_structure": "a calculated one from the Materials Project"}, "ground_state": {"method": "r²SCAN", "program": "dft", "energy_above_hull_meV_per_atom": 0, "magnetic_order": "none"}, "notes_on_the_results": {"notes": ["Without the coupling, the valence edge at Γ has three levels within 267 meV. With it, the second pair of levels there lies 199 meV lower than the first, and the third 269 meV lower. The closest fit to one threefold level has a split-off energy of 25 meV. That doesn't count as a value, since unrelated levels can fit so small an energy by chance.", "Without the coupling, the conduction edge isn't a threefold level that lies clear of the other bands, so it gets no split-off energy.", "Spins at the valence edge: the band's two branches lie 33 meV apart. The edge lies 0.161 Å⁻¹ from the zone-boundary point k = (−0.5, 0.5, 0.5), where time reversal makes them meet, and 16 meV higher than the band there. Near that point they part by 2αk, with a linear coefficient α of 0.25 eV Å roughly along [2 3 2] and next to nothing across it. The spins keep mostly to one axis, roughly along [3 1 0]. Their component along it makes up 98% of their squared length, with each direction of k weighted by its splitting squared. Rashba's pattern makes up 38% of the spins' squared length, with the same weights.", "Spins at the conduction edge: the band's two branches lie within 1 meV of each other. Near Γ they part by 2αk, with a linear coefficient α of 0.06 eV Å roughly along [1 −3 3], under 0.05 roughly along [3 1 0], and next to nothing at right angles to both. The spins mix Rashba's pattern with a radial one. Their component along any one axis makes up at most 60% of their squared length, with each direction of k weighted by its splitting squared. Rashba's pattern makes up 46% of the spins' squared length, with the same weights."]}, "run_times": {"this_property": ["r²SCAN+SOC single point with band energies (40 atoms, 3×3×3 k-mesh, with a search for the band edges over many further k-points): 7.2 min on 16 vCPUs (AMD EPYC)."]}}